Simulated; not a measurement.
{"formula": "InAlAs2", "space_group": "R3m", "property": "doping limits", "method": {"name": "r²SCAN+rVV10 supercells of the charged native defects, at one k-point, corrected for their size, and set against HSE06's band edges", "program": "VASP 6.6.1, with our DFT code for the band edges and the permittivity, and pydefect 0.10.1 for the correction", "known_error": "Where two crystals' limits differed by 0.75 eV or more, the one with the lower value had reached the higher measured carrier density in 26 of 26 p-type pairs, mostly against three oxides, and 36 of 47 n-type ones, and in wide gaps the limits can be too hopeful by 0.7 eV or more."}, "notes": ["A limit is the Fermi level at which the first of these native defects costs nothing, and says nothing of whether a dopant dissolves or is shallow."], "caution": "The crystal's structure or ground state is in some doubt; see the notes after the results.", "structure": {"cell": {"a": 4.149, "c": 20.368}, "sites": [["In", "3a", 0, 0, 0], ["Al", "3a", 0, 0, 0.4989], ["As", "3a", 0, 0, 0.1293], ["As", "3a", 0, 0, 0.6186]], "relaxed_in": "r²SCAN+rVV10", "starting_structure": "a guess, made by putting other elements into another crystal's structure, and relaxing or resizing it with learned potentials"}, "values": {"host_band_gap_eV": 1.38, "p_type_limit_above_valence_band_eV": -0.48, "n_type_limit_below_conduction_band_eV": -0.41, "growth_for_these_limits": "the best for each doping"}, "ground_state": {"method": "r²SCAN+rVV10", "program": "our DFT code", "energy_above_hull_meV_per_atom": 25, "magnetic_order": "none"}, "notes_on_the_results": {"notes": ["The limits are from vacancies of In, Al and As; interstitial In, Al and As; the antisites As on Al, As on In, Al on As, In on As and In on Al. Net charges are in brackets, with any spin. With its electrons paired, each is taken at its usual charges, or, if it has none, at growing charges of both signs, up to one that is too great for it, and beyond 4 only as far as its ions' full charges lead. Unpaired electrons are tried where one of those states has a level for them. A listed state needn't be the defect's stable one anywhere in the gap, and at a high charge may include carriers that the host traps beside it. The supercell has 48 atoms, and its images lie 11.0 Å apart. There, at one mean-value k-point, away from Γ, VASP relaxed 55 defect structures with PBEsol, and then, with r²SCAN+rVV10, each defect's best at each charge that it held. A relaxation stops, often at its first step in the second functional, once it is predicted to gain under 4 meV more in the first or 8 meV in the second, and that gain is counted. One that runs out of steps may have up to 50 meV left. The size correction (after Kumagai and Oba) uses a static permittivity of 12.2.", "Aligned by the mean electrostatic potential, HSE06's valence-band top lies 0.18 eV below r²SCAN+rVV10's, and its conduction-band bottom 0.11 eV above r²SCAN+rVV10's, whose gap is 1.09 eV with the supercell's settings. The chemical potentials are bounded by the crystal's competing phases, calculated in our DFT code with r²SCAN+rVV10 at 0 K. Any lower form of its own formula is ignored. These energies put the crystal 24 meV per atom above its competing phases of other formulas, which is within the functional's error, so it is taken as level with them, which narrows the chemical potentials' range or fixes them.", "p-type limit: −0.48 eV, counted from the valence-band top into the gap, and so inside the band. Only with the Fermi level there would interstitial Al (3+) and As on In (2+) cost nothing. This is with chemical potentials, counted from the elements at 0 K, of −0.44 eV for In, −0.94 eV for Al and −0.28 eV for As, in equilibrium with solid AlAs from the Materials Project and solid InAs from the Materials Project.", "In that growth, with the Fermi level at the valence-band top, the formation energies, in the order in which the donors would pin it, are 1.44 eV for interstitial Al (3+), 0.96 eV for As on In (2+), 1.39 eV for As on Al (2+), 2.10 eV for interstitial In (3+), 2.57 eV for the As vacancy (3+), 3.09 eV for interstitial As (3+), 2.18 eV for interstitial Al (2+, spin 1/2), 1.24 eV for As on In (+, spin 1/2), 2.64 eV for interstitial In (2+, spin 1/2), 1.47 eV for As on Al (+, spin 1/2), 3.20 eV for interstitial As (2+, spin 1/2), 1.74 eV for the As vacancy (+), 2.61 eV for interstitial As (+) and 3.15 eV for interstitial In (+). Where a defect costs more at a greater charge, by these energies it never takes that charge with the Fermi level in the gap. Interstitial Al (3+) has 4 As at 2.46 to 2.50 Å.", "n-type limit: −0.41 eV, counted from the conduction-band bottom into the gap, and so inside the band. Only with the Fermi level there would the Al vacancy (3−) cost nothing. This is with chemical potentials, counted from the elements at 0 K, of 0.00 eV for In, −0.49 eV for Al and −0.72 eV for As, in equilibrium with elemental In, solid AlAs from the Materials Project and solid InAs from the Materials Project.", "In that growth, with the Fermi level at the conduction-band bottom, the formation energies, in the order in which the acceptors would pin it, are 1.24 eV for the Al vacancy (3−), 1.26 eV for the In vacancy (3−), 1.66 eV for the As vacancy (3−), 1.31 eV for In on As (2−), 1.40 eV for the As vacancy (2−, spin 1/2), 1.44 eV for In on Al (2−), 3.01 eV for the As vacancy (4−, spin 1/2), 1.84 eV for the In vacancy (2−, spin 1/2), 1.92 eV for Al on As (2−), 1.22 eV for the As vacancy (−), 4.63 eV for interstitial As (3−), 1.61 eV for In on As (−, spin 1/2), 4.25 eV for interstitial As (2−, spin 1/2), 2.36 eV for Al on As (−, spin 1/2) and 2.80 eV for interstitial As (−). Where a defect costs more at a greater charge, by these energies it never takes that charge with the Fermi level in the gap. Around the Al vacancy (3−), its 4 nearest As (at first 2.44 to 2.51 Å away) move by 0.1 to 0.4 Å inwards.", "The As vacancy (2+) is left out, since it doesn't hold that charge here, and takes electrons from the valence band or from distant atoms. In on Al (−) is left out, since it doesn't hold that charge here, and gives electrons to the conduction band or to distant atoms. Whether a defect holds a charge was tested only in PBEsol or r²SCAN, so a state that is left out might be held with the Fermi level between r²SCAN's band edge and HSE06's. Both limits lie beyond r²SCAN's own band edges, so such a state could pin the Fermi level sooner. A hole or an electron in a wide orbital that is made of a band's own states is taken to move with that band's edge from r²SCAN to HSE06. The formation energies above include that change, which is 0.11 eV for the As vacancy (4−, spin 1/2) and 0.18 eV for the In vacancy (2−, spin 1/2).", "The remaining notes are on the crystal's structure and ground state.", "The crystal lies 25 meV per atom above another structure of this formula, one from Alexandria in space group I-42d.", "At its size, the gap in r²SCAN+rVV10 is typically 20 to 40% too narrow, by our tests, and can be under half the real one."]}, "run_times": {"this_property": ["Our DFT code, r²SCAN single point, 2 runs (4 atoms): 5 s (108 k-points) and 5 s (392 k-points) on 4 vCPUs (AMD EPYC).", "Our DFT code, r²SCAN single point with band energies, 3 runs (4 atoms): from 5 s (108 k-points, bands at 68 k-points) to 6 s (196 k-points, bands at 4 k-points) on 4 vCPUs (AMD EPYC), summing to 17 s.", "Our DFT code, HSE06 single point with band energies (4 atoms, 196 k-points, bands at 1 k-point): 26 s on 16 vCPUs (AMD EPYC).", "Our DFT code, r²SCAN DFPT Γ-point phonons, permittivity and Born charges with their ground state (4 atoms, 256 k-points, 1,372-point k-mesh for the density and further k-points of its own for the field's response): 38 s on 16 vCPUs (AMD EPYC).", "pydefect, finite-size charge corrections, 84 runs: 1 to 3 s each on 4 vCPUs, summing to 2.8 min.", "Its runs, timed or not, include those on the perfect crystal, and any on an element, but not those behind its hull of competing phases."]}}